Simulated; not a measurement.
{"formula": "Mg2Ni6B", "space_group": "Fm-3m", "property": "magnetocrystalline anisotropy and orbital moments", "method": {"name": "r²SCAN with spin–orbit coupling, by second variation with a local stand-in for r²SCAN's exchange–correlation kernel in the spins' response", "program": "dft", "known_error": "We haven't tested its orbital moments against measurements."}, "notes": ["Orbital moments are means over a site's atoms, within atomic spheres, in second variation, and positive where parallel to the atom's spin.", "The finest k-mesh has 343 points, with 66 empty bands and a smearing of 0.1 eV."], "caution": "The crystal's structure or ground state is in some doubt; see the notes after the results.", "values": {"anisotropy_constant_MJ_per_m3": null, "spin_magnetisation_T": 0.07, "orbital_moments_μB": {"spins along a": {"Ni": 0.008}}}, "structure": {"cell": {"a": 7.384}, "sites": [["Mg", "8c", 0.25, 0.25, 0.25], ["Ni", "24e", 0.2618, 0, 0], ["B", "4a", 0, 0, 0]], "relaxed_in": "r²SCAN", "starting_structure": "a calculated one from the Alexandria database"}, "ground_state": {"method": "r²SCAN", "program": "dft", "energy_above_hull_meV_per_atom": 8, "magnetic_order": "ferromagnetic", "kind_of_order_is_decided_in_this_method": false}, "notes_on_the_results": {"notes": ["Spin–orbit coupling is added to the collinear state by second variation. In r²SCAN the spin moments within atomic spheres are Ni 0.12 μB.", "The crystal and its order are cubic, so to second order in the coupling no direction is favoured. The fourth-order constant that is left isn't calculated. In a metal it is usually some hundredths of a MJ/m³, but can be much more where an atom has a large orbital moment.", "The remaining notes are on the crystal's structure and ground state.", "The magnetic order is undecided, since the lowest states are too close to rank with confidence. DFT often gives a metal weak moments that the real one lacks, so this one's may not be real."]}, "run_times": {"this_property": ["r²SCAN single point with force-theorem magnetic anisotropy (9 atoms, 7×7×7 k-mesh, spin-polarised): 29 s on 4 vCPUs (AMD EPYC)."]}}